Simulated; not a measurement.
{"formula": "Gd3N2S", "space_group": "P-3m1", "property": "Bader charges", "method": {"name": "r²SCAN, with Bader's analysis of the density", "program": "our DFT code", "known_error": "In our tests on over 100 crystals, our DFT code's and VASP's mean charges of an element differed by 0.01 e in the median, and by about 0.3 e at most, in perchlorates, where our DFT code's match a calculation with all the electrons."}, "notes": ["A Bader charge is not an oxidation state: in a salt it's usually smaller, and in an alloy it also counts how the atoms share the space.", "Our own script averages the atoms' charges, and gives any maximum of the density on a bond between two like atoms of a non-metal or metalloid to those atoms.", "Electrons between the atoms, as in an electride, count as an atom's unless the density has a maximum there.", "The remaining notes are on the crystal's structure and ground state.", "r²SCAN can choose the wrong magnetic order in a metal."], "caution": "The crystal's structure or ground state is in some doubt; see the notes after the results.", "values": {"mean_charges_e": {"Gd": 1.73, "N": -1.9, "S": -1.41}, "mean_basin_volumes_Å3": {"Gd": 16.0, "N": 16.0, "S": 24.2}}, "structure": {"cell": {"a": 3.614, "c": 9.218}, "sites": [["Gd", "1a", 0, 0, 0], ["Gd", "2d", "1/3", "2/3", 0.2965], ["N", "2d", "1/3", "2/3", 0.8402], ["S", "1b", 0, 0, 0.5]], "relaxed_in": "r²SCAN", "starting_structure": "a calculated one from the Open Quantum Materials Database"}, "ground_state": {"method": "r²SCAN", "program": "our DFT code", "energy_above_hull_meV_per_atom": 0, "magnetic_order": "ferrimagnetic", "kind_of_order_is_decided_in_this_method": false}, "notes_on_the_results": {"notes": ["The remaining notes are on the crystal's structure and ground state.", "The magnetic order is undecided, since the lowest states are too close to rank with confidence."]}, "run_times": {"this_property": ["Our DFT code, r²SCAN single point with Bader charges (6 atoms, 900 k-points, spin-polarised): 3.1 min on 4 vCPUs (Intel Xeon)."]}}